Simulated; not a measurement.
{"formula": "Co3Ir2", "space_group": "C2/m", "property": "relaxed structure and formation energy", "method": {"name": "r²SCAN", "program": "dft", "known_error": "On magnetic metals in our tests, it missed measured formation enthalpies by 0.08 eV per atom and volumes by 2% on average. Its competing phases and elements may have used one too. Put on one zero, their energies agreed within 0.13 meV per atom in nine of ten, but about one magnetic run in fifty ended in another state."}, "notes": ["A learned potential took the relaxation's first steps, and DFT finished it. No distortion of lower symmetry was looked for, except any that an order of spins or orbitals brings, so the crystal may be unstable against one.", "The values with spin–orbit coupling rest on a further run, with no atom moved and the spins started along c. All the others leave it out.", "The hull is built from a list of measured and predicted phases of these elements, in the same method. Most of those were relaxed by a learned potential and then loosely by DFT, which in a few left the potential's cell as it was.", "In our tests the cohesive energies of 22 transition metals missed by 0.4 eV per atom on average, and a compound carries its elements' errors in proportion.", "The states at the Fermi level are averaged over about 0.1 eV.", "A label such as Co1 counts that element's sites, in the structure's order.", "The formation energy is relative to ferromagnetic fcc Co (lower in r²SCAN than its usual form) and fcc Ir.", "Our list of phases has no other structure of this formula, so none was compared.", "r²SCAN puts the magnetic metals Cr, Fe and Co too low in energy beside many of their compounds, so one that has been made can seem unstable, most of all where that element is among its competing phases. In our tests, the formation energies of CoSb, Co₂P, Zr₂Co, HfCo₂, FeGe, FeSi and Cr₃Si lay about 0.1 to 0.2 eV per atom above measured ones, but those of Pt's alloys with Cr or Fe (CrPt₃, FePt, FePt₃ and Fe₃Pt) lay about as far below.", "r²SCAN can give a metal moments that are too large, or that the real one lacks, and can choose the wrong order."], "values": {"formation_energy_eV_per_atom": 0.068, "energy_above_hull_meV_per_atom": 68, "cohesive_energy_eV_per_atom": 5.62, "band_gap_eV": 0.0, "states_at_fermi_level_per_eV_per_atom": 1.07, "unenhanced_sommerfeld_coefficient_mJ_per_K2_per_mol_of_atoms": 2.52, "density_g_per_cm3": 14.92, "volume_Å3_per_atom": 12.5, "magnetic_order": "ferromagnetic", "kind_of_order_is_decided_in_this_method": true, "net_moment_μB_per_formula_unit": 7.04, "formation_energy_with_spin_orbit_eV_per_atom": 0.061, "band_gap_with_spin_orbit_eV": 0.0, "states_at_fermi_level_with_spin_orbit_per_eV_per_atom": 1.1, "dimensions_of_bonding": 3, "is_polar": false, "nearest_neighbours_Å": {"Co–Co": 2.55, "Co–Ir": 2.56}, "neighbours": {"Co1": "6 Ir (4 at 2.59 and 2 at 2.63 Å) and 6 Co at 2.60 Å [cuboctahedron]", "Co2": "6 Co (2 at 2.55, 3 at 2.60 and 1 at 2.66 Å) and 6 Ir at 2.56 to 2.64 Å [cuboctahedron]", "Ir": "9 Co at 2.56 to 2.64 Å and 3 Ir (1 at 2.59 and 2 at 2.64 Å) [cuboctahedron]"}, "lowest_mixture_of_other_formulas": [{"formula": "Co", "share_of_atoms": 0.6}, {"formula": "Ir", "share_of_atoms": 0.4}], "energy_above_that_mixture_meV_per_atom": 68}, "structure": {"cell": {"a": 8.218, "b": 3.664, "c": 5.811, "beta": 134.43}, "sites": [["Co", "2a", 0, 0, 0], ["Co", "4i", 0.2032, 0, 0.5991], ["Ir", "4i", 0.4037, 0, 0.2041]], "relaxed_in": "r²SCAN", "before_relaxation": {"source": "a calculated one from the Alexandria database", "space_group": "C2/m", "cell": {"a": 8.137, "b": 3.659, "c": 5.766, "beta": 134.11}, "sites": [["Co", "2a", 0, 0, 0], ["Co", "4i", 0.2022, 0, 0.5968], ["Ir", "4i", 0.4038, 0, 0.2026]]}}, "notes_on_the_results": {"notes": ["The relaxed crystal is itself among the listed phases, one from Alexandria."]}, "run_times": {"relaxation_and_ground_state": ["The learned potential PET-OMat, first guess at the structure, which DFT may not use (5 atoms): 9 s on 4 vCPUs (Intel Xeon).", "r²SCAN single point, 5 runs (5 atoms): from 10 s (160 k-points, spin-polarised) to 31 s (768 k-points, spin-polarised, light settings) on 4 vCPUs (AMD EPYC), summing to 95 s.", "r²SCAN single point, 14 runs (spin-polarised): from 8 s to 17 s (both of those: 10 atoms, 384 k-points, light settings) on 16 vCPUs (AMD EPYC), summing to 3.0 min.", "r²SCAN relaxation, 4 runs (spin-polarised): from 14 s (5 atoms, 640 k-points, 7 steps) to 46 s (20 atoms, 150 k-points, 7 steps) on 16 vCPUs (AMD EPYC), summing to 1.7 min.", "r²SCAN single point (5 atoms, 768 k-points, spin-polarised, light settings): 62 s on 4 vCPUs (AMD EPYC).", "r²SCAN single point with band energies, 2 runs (5 atoms, 1,568 k-points, spin-polarised): 20 s (bands at 466 k-points) and 23 s (bands at 467 k-points) on 16 vCPUs (AMD EPYC).", "r²SCAN single point with density of states (5 atoms, 300 k-points, 2,400-point k-mesh for the density of states, spin-polarised): 16 s on 16 vCPUs (AMD EPYC).", "r²SCAN+SOC single point with density of states (5 atoms, 300 k-points, 2,400-point k-mesh for the density of states): 93 s on 16 vCPUs (AMD EPYC).", "Together these used 2.1 vCPU-hours."]}}